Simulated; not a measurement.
{"formula": "SrTiO3", "space_group": "P2_1/m", "property": "Seebeck coefficient against doping and temperature", "of": {"carriers": "holes"}, "method": {"name": "Boltzmann equation at a constant relaxation time, on HSE06's bands with spin–orbit coupling, as our own script fitted them to its levels and r²SCAN's", "program": "The DFT code and BoltzTraP2 26.3.1", "known_error": "In our only tests with gaps over 1 eV in r²SCAN, on three oxides and TiCoSb, whose gaps reach 2.2 eV, it fell short of all 14 measured coefficients, typically by a third."}, "notes": ["BoltzTraP2 interpolated the bands from 191 k-points that symmetry leaves distinct, and misses further points near the edges by about 3 meV.", "Each mass is that of one parabolic band with as many holes and the same conductivity or Seebeck coefficient.", "The values without an axis are for grains of all orientations side by side. In so low a symmetry the axes are the conductivity's principal ones, which are found anew at each doping and temperature.", "While one sign of carrier conducts, the coefficient depends on how the relaxation time changes with energy, and not on its length. The second set of values has scattering in proportion to the density of states, which in doped crystals missed measurements by more, nearly always falling short, and sometimes had the wrong sign.", "Doping only moves the Fermi level in the static crystal's bands, which is crude at 10²¹ per cm³. Phonon drag and polarons are left out, and whether the crystal can be so doped or so heated isn't calculated.", "The remaining notes are on the crystal's structure and ground state.", "In a wide-gap oxide of Ti, V, Nb, Ta, Mo or W, the gap in r²SCAN is typically 0 to 15% below the measured edge of absorption, by our tests."], "caution": "Some of these results are doubtful; see the notes after them.", "values": {"net_doping_per_cm3": [1e+18, 1e+19, 1e+20, 1e+21], "seebeck_coefficient_microvolt_per_K": {"300 K": [702, 504, 308, 130], "600 K": [782, 584, 386, 193], "900 K": [821, 623, 424, 228]}, "seebeck_coefficient_with_scattering_by_density_of_states_microvolt_per_K": {"300 K": [643, 445, 250, 79], "600 K": [730, 531, 334, 144], "900 K": [777, 579, 381, 186]}, "seebeck_coefficient_by_axis_microvolt_per_K": {"best conducting": {"300 K": [697, 499, 303, 125], "600 K": [776, 578, 380, 187], "900 K": [814, 616, 417, 225]}, "second": {"300 K": [703, 505, 309, 130], "600 K": [780, 582, 384, 190], "900 K": [818, 620, 422, 220]}, "third": {"300 K": [729, 531, 335, 161], "600 K": [823, 625, 427, 233], "900 K": [861, 663, 465, 268]}}, "conductivity_over_relaxation_time_1e18_per_ohm_m_s": {"300 K": [0.011, 0.11, 1.1, 10], "600 K": [0.0084, 0.084, 0.83, 7.6], "900 K": [0.0062, 0.062, 0.62, 5.8]}, "conductivity_over_relaxation_time_by_axis_1e18_per_ohm_m_s": {"best conducting": {"300 K": [0.016, 0.16, 1.6, 14], "600 K": [0.012, 0.12, 1.2, 10], "900 K": [0.0084, 0.084, 0.83, 7.7]}, "second": {"300 K": [0.015, 0.15, 1.5, 14], "600 K": [0.011, 0.11, 1.1, 10], "900 K": [0.0084, 0.084, 0.83, 7.7]}, "third": {"300 K": [0.0022, 0.022, 0.22, 2.2], "600 K": [0.0022, 0.022, 0.22, 2.2], "900 K": [0.002, 0.02, 0.2, 1.9]}}, "fermi_level_below_the_valence_band_top_eV": {"300 K": [-0.15, -0.09, -0.03, 0.05], "600 K": [-0.36, -0.24, -0.12, 0.01], "900 K": [-0.59, -0.42, -0.24, -0.05]}, "conductivity_mass_in_electron_masses": {"300 K": [2.5, 2.5, 2.5, 2.8], "600 K": [3.4, 3.4, 3.4, 3.7], "900 K": [4.5, 4.5, 4.6, 4.9]}, "seebeck_mass_in_electron_masses": {"300 K": [5.0, 5.0, 5.0, 5.0], "600 K": [4.7, 4.7, 4.7, 4.5], "900 K": [4.2, 4.2, 4.2, 4.0]}, "highest_power_factor_over_relaxation_time_1e10_W_per_m_K2_s": {"300 K": 17, "600 K": 28, "900 K": 30}, "doping_at_that_power_factor_per_cm3": {"300 K": 7e+20, "600 K": 1e+21, "900 K": 1e+21}, "seebeck_coefficient_at_that_power_factor_microvolt_per_K": {"300 K": 156, "600 K": 193, "900 K": 228}, "gap_of_these_bands_eV": 5.79}, "structure": {"cell": {"a": 5.807, "b": 3.863, "c": 7.85, "beta": 111.88}, "sites": [["Sr", "2e", 0.0531, 0.25, 0.3073], ["Ti", "2e", 0.4811, 0.25, 0.8385], ["O", "2e", 0.1928, 0.25, 0.6422], ["O", "2e", 0.5648, 0.25, 0.1097], ["O", "2e", 0.7456, 0.25, 0.7814]], "relaxed_in": "r²SCAN", "starting_structure": "a calculated one from the Open Quantum Materials Database"}, "ground_state": {"method": "r²SCAN", "program": "dft", "energy_above_hull_meV_per_atom": 82, "magnetic_order": "none"}, "notes_on_the_results": {"notes": ["The bands are r²SCAN's, corrected by a fit to HSE06's own levels at 57 k-points. Near the edges the fit misses a point that is left out of it by about 18 meV, on average.", "The bands have a gap of 5.79 eV, against a gap of 4.49 eV in r²SCAN with spin–orbit coupling.", "Within 0.3 eV of their top, the valence bands have maxima at a point near k = (0.5, 0.33, 0) (2 valleys) and at a point near k = (0.5, 0.2, 0) (2 valleys, 0.28 eV lower). Here k is in the reciprocal axes of the conventional cell. Near the conduction band's bottom the fit misses one of HSE06's own levels by 85 meV. Valleys with a barrier of under 15 meV between them count as one.", "The highest power factor is sought among the dopings of 10¹⁷ to 10²¹ per cm³ that give the coefficient the carriers' own sign, and leave the Fermi level within 0.5 eV of the gap. At 600 and 900 K it is still rising at one of those limits.", "The remaining notes are on the crystal's structure and ground state.", "The crystal lies 82 meV per atom above another structure of this formula, one from the Materials Project in space group I4/mcm."]}, "run_times": {"this_property": ["r²SCAN+SOC single point with band energies, 4 runs (10 atoms, 60 k-points): from 9 s (bands at 15 k-points) to 25 s (bands at 149 k-points) on 16 vCPUs (AMD EPYC), summing to 57 s.", "Gaussian-process model of a hybrid's correction to the bands, 4 runs: 2 s each on 4 vCPUs (Intel Xeon), summing to 8 s.", "HSE06+SOC single point with band energies, 3 runs (10 atoms, 45 k-points, light settings): from 50 s to 68 s (both of those: bands at 12 k-points) on 16 vCPUs (AMD EPYC), summing to 2.9 min.", "BoltzTraP2, band interpolation and Boltzmann transport (10 atoms, 14 bands, 191 irreducible k-points): 7 s on 4 vCPUs (Intel Xeon).", "BoltzTraP2, band interpolation and search for valleys (10 atoms, 14 bands, 191 irreducible k-points): 3 s on 4 vCPUs (Intel Xeon).", "Together these used 63 vCPU-minutes."]}}